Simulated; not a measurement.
{"formula": "Sr2In3Ga", "space_group": "Cm", "property": "relaxed structure and formation energy", "method": {"name": "r²SCAN", "program": "dft", "known_error": "On alloys and other crystals with few anions or none in our tests, it missed measured formation enthalpies by 0.05 eV per atom and volumes by 1.5% on average. Its competing phases and elements may have used any of our builds. Put on one zero, their energies agreed within 0.13 meV per atom in nine of ten, but about one magnetic run in fifty ended in another state."}, "notes": ["A learned potential took the relaxation's first steps, and DFT finished it. No distortion of lower symmetry was looked for, except any that an order of spins or orbitals brings, so the crystal may be unstable against one.", "The hull is built from a list of measured and predicted phases of these elements, in the same method. Most of those were relaxed by a learned potential and then loosely by DFT, which in a few left the potential's cell as it was.", "The states at the Fermi level are averaged over about 0.1 eV.", "A label such as Sr1 counts that element's sites, in the structure's order.", "The formation energy is relative to fcc Sr (ferromagnetic in r²SCAN, unlike the real metal; the moments lower that metal by about 8 meV per Sr atom), tetragonal In and α-Ga.", "Our list of phases has no other structure of this formula, so none was compared."], "structure": {"cell": {"a": 11.635, "b": 5.027, "c": 8.097, "beta": 134.13}, "sites": [["Sr", "2a", 0, 0, 0], ["Sr", "2a", 0.0876, 0, 0.5866], ["In", "2a", 0.3754, 0, 0.1883], ["In", "2a", 0.3937, 0, 0.59], ["In", "2a", 0.7064, 0, 0.3885], ["Ga", "2a", 0.7078, 0, 0.0268]], "relaxed_in": "r²SCAN", "before_relaxation": {"source": "a calculated one from the Alexandria database", "space_group": "Cm", "cell": {"a": 11.753, "b": 5.027, "c": 8.106, "beta": 133.42}, "sites": [["Sr", "2a", 0, 0, 0], ["Sr", "2a", 0.09, 0, 0.5896], ["In", "2a", 0.3757, 0, 0.1864], ["In", "2a", 0.3941, 0, 0.5935], ["In", "2a", 0.7069, 0, 0.391], ["Ga", "2a", 0.7086, 0, 0.024]]}}, "values": {"formation_energy_eV_per_atom": -0.57, "energy_above_hull_meV_per_atom": 46, "cohesive_energy_eV_per_atom": 2.84, "band_gap_eV": 0.0, "states_at_fermi_level_per_eV_per_atom": 0.26, "unenhanced_sommerfeld_coefficient_mJ_per_K2_per_mol_of_atoms": 0.61, "density_g_per_cm3": 5.76, "volume_Å3_per_atom": 28.32, "magnetic_order": "none", "dimensions_of_bonding": 3, "is_polar": true, "nearest_neighbours_Å": {"In–Ga": 2.8, "Sr–In": 3.39}, "neighbours": {"Sr1": "9 In at 3.39 to 3.72 Å, 3 Ga (2 at 3.39 and 1 at 3.55 Å) and 4 Sr (1 at 4.11, 1 at 4.12 and 2 at 4.26 Å)", "Sr2": "9 In at 3.39 to 3.73 Å, 3 Ga (1 at 3.49 and 2 at 3.75 Å) and 4 Sr (1 at 4.11, 1 at 4.12 and 2 at 4.26 Å)", "In1": "2 Ga at 2.88 Å, 2 In at 2.96 and 3.11 Å and 6 Sr at 3.42 to 3.72 Å", "In2": "1 Ga at 2.80 Å, 3 In (2 at 2.96 and 1 at 3.11 Å) and 6 Sr at 3.39 to 3.65 Å", "In3": "1 Ga at 2.94 Å, 3 In at 2.96 Å and 6 Sr at 3.39 to 3.73 Å", "Ga": "4 In (1 at 2.80, 2 at 2.88 and 1 at 2.94 Å) and 6 Sr at 3.39 to 3.75 Å"}, "lowest_mixture_of_other_formulas": [{"formula": "SrIn2", "space_group": "P6_3/mmc", "share_of_atoms": 0.75, "formation_energy_eV_per_atom": -0.621, "structure_is_from": "the Materials Project"}, {"formula": "SrGa2", "space_group": "P6/mmm", "share_of_atoms": 0.25, "formation_energy_eV_per_atom": -0.602, "structure_is_from": "the Materials Project"}], "energy_above_that_mixture_meV_per_atom": 46}, "notes_on_the_results": {"notes": ["No moments survive from a start with parallel spins.", "Its electrons could fill whole bands, but these overlap the next by at least 0.96 eV."]}, "run_times": {"relaxation_and_ground_state": ["The learned potential PET-MAD, first guess at the structure, which DFT may not use (6 atoms): 12 s on 4 vCPUs (AMD EPYC).", "r²SCAN single point, 4 runs (6 atoms): from 11 s (60 k-points, spin-polarised) to 23 s (180 k-points, spin-polarised, light settings) on 4 vCPUs (AMD EPYC), summing to 68 s.", "r²SCAN relaxation, 2 runs (6 atoms, 5 steps): 13 s (256 k-points) and 21 s (540 k-points) on 16 vCPUs (AMD EPYC).", "r²SCAN single point with band energies (6 atoms, 256 k-points, bands at 362 k-points): 15 s on 16 vCPUs (AMD EPYC).", "Together these used 18 vCPU-minutes."]}}